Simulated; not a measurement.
{"formula": "AsOF3", "space_group": "P1", "property": "Seebeck coefficient against doping and temperature", "of": {"carriers": "electrons"}, "method": {"name": "Boltzmann equation at a constant relaxation time, on HSE06's bands with spin–orbit coupling, as our own script fitted them to its levels and r²SCAN's", "program": "The DFT code and BoltzTraP2 26.3.1", "known_error": "In our only tests with gaps over 1 eV in r²SCAN, on three oxides and TiCoSb, whose gaps reach 2.2 eV, it fell short of all 14 measured coefficients, typically by a third."}, "notes": ["BoltzTraP2 interpolated the bands from 291 k-points that symmetry leaves distinct, and misses further points near the edges by about 1 meV.", "Each mass is that of one parabolic band with as many electrons and the same conductivity or Seebeck coefficient.", "The values without an axis are for grains of all orientations side by side. In so low a symmetry the axes are the conductivity's principal ones, which are found anew at each doping and temperature.", "While one sign of carrier conducts, the coefficient depends on how the relaxation time changes with energy, and not on its length. The second set of values has scattering in proportion to the density of states, which in doped crystals missed measurements by more, nearly always falling short, and sometimes had the wrong sign.", "The highest power factor is sought among the dopings of 10¹⁷ to 10²¹ per cm³ that give the coefficient the carriers' own sign, and leave the Fermi level within 0.5 eV of the gap.", "Doping only moves the Fermi level in the static crystal's bands, which is crude at 10²¹ per cm³. Phonon drag and polarons are left out, and whether the crystal can be so doped or so heated isn't calculated.", "The remaining notes are on the crystal's structure and ground state.", "The gap of a halide in r²SCAN+rVV10 is typically 25 to 35% too narrow, by our tests."], "caution": "The crystal's structure or ground state is in some doubt; see the notes after the results.", "values": {"net_doping_per_cm3": [1e+18, 1e+19, 1e+20, 1e+21], "seebeck_coefficient_microvolt_per_K": {"300 K": [-454, -260, -97, -25], "600 K": [-546, -349, -166, -51], "900 K": [-601, -404, -214, -75]}, "seebeck_coefficient_with_scattering_by_density_of_states_microvolt_per_K": {"300 K": [-402, -212, -65, -6], "600 K": [-493, -297, -120, -13], "900 K": [-544, -347, -160, -24]}, "seebeck_coefficient_by_axis_microvolt_per_K": {"best conducting": {"300 K": [-456, -262, -99, -29], "600 K": [-549, -352, -170, -58], "900 K": [-608, -410, -221, -87]}, "second": {"300 K": [-453, -259, -96, -23], "600 K": [-544, -347, -163, -45], "900 K": [-597, -400, -210, -65]}, "third": {"300 K": [-452, -258, -95, -18], "600 K": [-541, -344, -160, -35], "900 K": [-592, -394, -204, -50]}}, "conductivity_over_relaxation_time_1e18_per_ohm_m_s": {"300 K": [0.04, 0.39, 3.8, 30], "600 K": [0.038, 0.38, 3.7, 30], "900 K": [0.036, 0.36, 3.5, 29]}, "conductivity_over_relaxation_time_by_axis_1e18_per_ohm_m_s": {"best conducting": {"300 K": [0.06, 0.6, 5.9, 52], "600 K": [0.059, 0.59, 5.8, 52], "900 K": [0.057, 0.57, 5.6, 51]}, "second": {"300 K": [0.03, 0.3, 2.9, 21], "600 K": [0.029, 0.28, 2.7, 21], "900 K": [0.027, 0.27, 2.6, 20]}, "third": {"300 K": [0.028, 0.28, 2.7, 18], "600 K": [0.026, 0.26, 2.5, 17], "900 K": [0.024, 0.24, 2.3, 16]}}, "fermi_level_above_the_conduction_band_bottom_eV": {"300 K": [-0.07, -0.01, 0.1, 0.42], "600 K": [-0.2, -0.08, 0.08, 0.41], "900 K": [-0.35, -0.17, 0.04, 0.4]}, "conductivity_mass_in_electron_masses": {"300 K": [0.71, 0.71, 0.74, 0.93], "600 K": [0.74, 0.74, 0.77, 0.95], "900 K": [0.78, 0.78, 0.8, 0.98]}, "seebeck_mass_in_electron_masses": {"300 K": [0.74, 0.74, 0.75, 0.84], "600 K": [0.75, 0.75, 0.76, 0.85], "900 K": [0.77, 0.77, 0.78, 0.87]}, "highest_power_factor_over_relaxation_time_1e10_W_per_m_K2_s": {"300 K": 3.8, "600 K": 10, "900 K": 19}, "doping_at_that_power_factor_per_cm3": {"300 K": 6e+19, "600 K": 2e+20, "900 K": 3e+20}, "seebeck_coefficient_at_that_power_factor_microvolt_per_K": {"300 K": -131, "600 K": -132, "900 K": -136}, "gap_of_these_bands_eV": 5.9}, "structure": {"cell": {"a": 5.243, "b": 5.217, "c": 5.27, "alpha": 87.98, "beta": 89.53, "gamma": 118.24}, "sites": [["As", "1a", 0, 0, 0], ["As", "1a", 0.4631, 0.8789, 0.6945], ["O", "1a", 0.1859, 0.7917, 0.8968], ["O", "1a", 0.6999, 0.7674, 0.7862], ["F", "1a", -0.1579, 0.7373, 0.237], ["F", "1a", 0.2812, 0.2141, 0.1847], ["F", "1a", 0.6341, 0.2287, 0.5958], ["F", "1a", 0.3281, 0.7146, 0.4262], ["F", "1a", 0.7966, 0.168, 0.0846], ["F", "1a", 1.1552, 0.2447, 0.7416]], "relaxed_in": "r²SCAN+rVV10", "starting_structure": "a guess, made by putting other elements into another crystal's structure, and relaxing or resizing it with learned potentials"}, "ground_state": {"method": "r²SCAN+rVV10", "program": "dft", "energy_above_hull_meV_per_atom": 6, "magnetic_order": "none"}, "notes_on_the_results": {"notes": ["The bands are r²SCAN's, corrected by a fit to HSE06's own levels at 60 k-points. Near the edges the fit misses a point that is left out of it by about 2 meV, on average.", "The bands have a gap of 5.90 eV, against a gap of 4.49 eV in r²SCAN with spin–orbit coupling.", "Within 0.3 eV of their bottom, the conduction bands have minima at Γ (one valley).", "The remaining notes are on the crystal's structure and ground state.", "The crystal's relaxation moved far from the starting structure.", "The crystal lies 6 meV per atom above another structure of this formula, one from our own calculations in space group P-1, made of separate As₄O₄F₁₂ molecules."]}, "run_times": {"this_property": ["r²SCAN single point (10 atoms, 90 k-points): 9 s on 4 vCPUs (AMD EPYC).", "r²SCAN single point (10 atoms, 7×7×7 k-mesh): 11 s on 16 vCPUs (AMD EPYC).", "r²SCAN single point with band energies (10 atoms, 90 k-points, bands at 258 k-points): 13 s on 16 vCPUs (AMD EPYC).", "r²SCAN single point with band energies (10 atoms, 90 k-points, bands at 7 k-points): 11 s on 4 vCPUs (AMD EPYC).", "r²SCAN+SOC single point with band energies, 5 runs (10 atoms, 90 k-points): from 11 s (bands at 19 k-points) to 28 s (bands at 172 k-points) on 16 vCPUs (AMD EPYC), summing to 82 s.", "Gaussian-process model of a hybrid's correction to the bands, 3 runs: 2 to 3 s each on 4 vCPUs (Intel Xeon), summing to 8 s.", "HSE06+SOC single point with band energies, 2 runs (10 atoms, 36 k-points, light settings): 53 s (bands at 23 k-points) and 76 s (bands at 18 k-points) on 16 vCPUs (AMD EPYC).", "BoltzTraP2, band interpolation and Boltzmann transport (10 atoms, 14 bands, 291 irreducible k-points): 14 s on 4 vCPUs (Intel Xeon).", "BoltzTraP2, band interpolation and search for valleys (10 atoms, 14 bands, 291 irreducible k-points): 7 s on 4 vCPUs (Intel Xeon).", "Together these used 66 vCPU-minutes."]}}